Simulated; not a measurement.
{"formula": "Mo2IrPt", "space_group": "Pmmm", "property": "relaxed structure and formation energy", "method": {"name": "r²SCAN", "program": "dft", "known_error": "On alloys and other crystals with few anions or none in our tests, it missed measured formation enthalpies by 0.05 eV per atom and volumes by 1.5% on average. Its competing phases and elements may have used any of our builds. Put on one zero, their energies agreed within 0.13 meV per atom in nine of ten, but about one magnetic run in fifty ended in another state."}, "notes": ["A learned potential took the relaxation's first steps, and DFT finished it. No distortion of lower symmetry was looked for, except any that an order of spins or orbitals brings, so the crystal may be unstable against one.", "The values with spin–orbit coupling rest on a further run, with no atom moved. All the others leave it out.", "The hull is built from a list of measured and predicted phases of these elements, in the same method. Most of those were relaxed by a learned potential and then loosely by DFT, which in a few left the potential's cell as it was.", "In our tests the cohesive energies of 22 transition metals missed by 0.4 eV per atom on average, and a compound carries its elements' errors in proportion.", "The states at the Fermi level are averaged over about 0.1 eV.", "The formation energy is relative to bcc Mo, fcc Ir and fcc Pt.", "Our list of phases has no other structure of this formula, so none was compared."], "structure": {"cell": {"a": 2.73, "b": 4.005, "c": 5.473}, "sites": [["Mo", "2q", 0, 0, 0.239], ["Ir", "1f", 0.5, 0.5, 0], ["Pt", "1h", 0.5, 0.5, 0.5]], "relaxed_in": "r²SCAN", "before_relaxation": {"source": "a calculated one from the Alexandria database", "space_group": "Pmmm", "cell": {"a": 2.749, "b": 4.024, "c": 5.513}, "sites": [["Mo", "2q", 0, 0, 0.2394], ["Ir", "1f", 0.5, 0.5, 0], ["Pt", "1h", 0.5, 0.5, 0.5]]}}, "values": {"formation_energy_eV_per_atom": -0.315, "energy_above_hull_meV_per_atom": 29, "cohesive_energy_eV_per_atom": 6.33, "band_gap_eV": 0.0, "states_at_fermi_level_per_eV_per_atom": 0.67, "unenhanced_sommerfeld_coefficient_mJ_per_K2_per_mol_of_atoms": 1.59, "density_g_per_cm3": 16.07, "volume_Å3_per_atom": 14.96, "magnetic_order": "none", "formation_energy_with_spin_orbit_eV_per_atom": -0.312, "band_gap_with_spin_orbit_eV": 0.0, "states_at_fermi_level_with_spin_orbit_per_eV_per_atom": 0.68, "dimensions_of_bonding": 3, "is_polar": false, "nearest_neighbours_Å": {"Mo–Mo": 2.62, "Ir–Ir": 2.73, "Pt–Pt": 2.73}, "neighbours": {"Mo": "4 Mo (1 at 2.62, 2 at 2.73 and 1 at 2.86 Å), 4 Ir at 2.75 Å and 4 Pt at 2.81 Å [cuboctahedron]", "Ir": "2 Ir at 2.73 Å, 2 Pt at 2.74 Å and 8 Mo at 2.75 Å [cuboctahedron]", "Pt": "2 Pt at 2.73 Å, 2 Ir at 2.74 Å and 8 Mo at 2.81 Å [cuboctahedron]"}, "lowest_mixture_of_other_formulas": [{"formula": "MoIr", "space_group": "Pmma", "share_of_atoms": 0.5, "formation_energy_eV_per_atom": -0.34, "structure_is_from": "the Materials Project"}, {"formula": "MoPt", "space_group": "Pmma", "share_of_atoms": 0.5, "formation_energy_eV_per_atom": -0.348, "structure_is_from": "the Materials Project"}], "energy_above_that_mixture_meV_per_atom": 29}, "notes_on_the_results": {"notes": ["No lower state came from starting with parallel or opposed spins."]}, "run_times": {"relaxation_and_ground_state": ["The learned potential PET-MAD, first guess at the structure, which DFT may not use (4 atoms): 13 s on 4 vCPUs (AMD EPYC).", "r²SCAN single point, 20 runs: from 4 s (4 atoms, 600 k-points, light settings) to 25 s (8 atoms, 300 k-points, spin-polarised, light settings) on 4 vCPUs, summing to 3.6 min.", "r²SCAN relaxation (4 atoms, 600 k-points, 6 steps): 16 s on 4 vCPUs (Intel Xeon).", "r²SCAN relaxation (4 atoms, 3,456 k-points, 6 steps): 16 s on 16 vCPUs (Intel Xeon).", "r²SCAN single point with band energies (4 atoms, 700 k-points, bands at 575 k-points): 9 s on 4 vCPUs (AMD EPYC).", "r²SCAN single point with density of states (4 atoms, 2,592 k-points): 30 s on 4 vCPUs (Intel Xeon).", "r²SCAN+SOC single point with density of states (4 atoms, 2,592 k-points): 37 s on 16 vCPUs (Intel Xeon).", "Together these used 33 vCPU-minutes."]}}